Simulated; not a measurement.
{"formula": "HfTi5Ru4", "space_group": "P4/mmm", "property": "Mössbauer parameters", "of": {"nucleus": "99Ru"}, "method": {"name": "r²SCAN", "program": "dft", "known_error": "In our tests its isomer shifts missed 11 measured ones by 0.06 mm/s on average, of a range of 1.9."}, "notes": ["The parameters are for atoms at rest. Velocities are for the γ ray of 89.4 keV. The coupling is eQVzz, for the excited level's tabulated quadrupole moment Q of +231 mb (Stone, IAEA, INDC(NDS)-0833, 2021). A site's number counts its element's sites in the structure's order.", "The isomer shift is against Ru metal, from the density at the nucleus by a straight line that is fitted to the measured shifts of 11 sites. Four of those are complex ions, which we calculated in salts of our own choice. We haven't compared this nucleus's calculated couplings with measured ones.", "Spin–orbit coupling is left out, which can move the gradients at and beside Hf. In our tests it moved some heavy elements' by next to nothing, and Bi's in Bi₂Se₃ by over half."], "values": {"sites": {"Ru1": {"isomer_shift_mm_per_s": 0.04, "quadrupole_coupling_mm_per_s": 0.0, "Vzz_1e21_V_per_m2": -0.051, "asymmetry": 0, "Vzz_axis": "along c"}, "Ru2": {"isomer_shift_mm_per_s": 0.03, "quadrupole_coupling_mm_per_s": -0.03, "Vzz_1e21_V_per_m2": -0.45, "asymmetry": 0, "Vzz_axis": "along c"}}, "mean_isomer_shift_mm_per_s": 0.03}, "structure": {"cell": {"a": 3.078, "c": 16.234}, "sites": [["Hf", "1a", 0, 0, 0], ["Ti", "1d", 0.5, 0.5, 0.5], ["Ti", "2h", 0.5, 0.5, 0.1243], ["Ti", "2h", 0.5, 0.5, 0.3114], ["Ru", "2g", 0, 0, 0.2168], ["Ru", "2g", 0, 0, 0.4058]], "relaxed_in": "r²SCAN", "starting_structure": "a calculated one from the Alexandria database"}, "ground_state": {"method": "r²SCAN", "program": "dft", "energy_above_hull_meV_per_atom": 37, "magnetic_order": "none"}, "notes_on_the_results": {"notes": ["By Löwdin's projections, Ru1's d orbitals hold 7.44 electrons, and dxy + dx²−y² − (dxz + dyz)/2 − dz² is −0.02, with z along the axis of Vzz; Ru2's d orbitals hold 7.43 electrons, and dxy + dx²−y² − (dxz + dyz)/2 − dz² is −0.02, with z along the axis of Vzz. These counts move charge from anions to cations, so they compare only between sites with like neighbours, and to about 0.03 electron. A positive imbalance makes Vzz more positive, but uneven p orbitals, which aren't counted, often outweigh it."]}, "run_times": {"this_property": ["r²SCAN single point with electric field gradients, 2 runs (10 atoms): 19 s (1,350 k-points) and 42 s (2,646 k-points) on 16 vCPUs (Intel Xeon).", "r²SCAN single point (10 atoms, 576 k-points): 32 s on 4 vCPUs (AMD EPYC).", "Together these used 18 vCPU-minutes."]}}